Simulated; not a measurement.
{"formula": "Sr2MgBiSb", "space_group": "Cmc2_1", "property": "point defect", "of": {"defect": "Li on Mg's site"}, "method": {"name": "HSE06 supercell at one k-point, with the atoms held where r²SCAN+rVV10 left them after a search in PBEsol, and corrected for its size", "program": "VASP 6.6.1, with our DFT code for the band gap and the permittivities, and pydefect 0.10.1 for the correction"}, "notes": ["Charges from +1 to −1 were calculated, in a supercell of 50 atoms whose images lie 12.2 Å apart. There, at one mean-value k-point, away from Γ, VASP relaxed eight defect structures with PBEsol, and then, with r²SCAN+rVV10, the best at each charge that the defect held. A relaxation stops, often at its first step in the second functional, once it is predicted to gain under 4 meV more in the first or 8 meV in the second, and that gain is counted. One that runs out of steps may have up to 50 meV left. The size correction (after Kumagai and Oba) uses a static permittivity of 14.9 to 15.8 by axis.", "Only the nearest neighbours are listed, so longer bonds may be left out.", "A shallow level's depth isn't the hybrid's own, since the model takes its mass and permittivity from the study in r²SCAN.", "The remaining notes are on the crystal's structure and ground state.", "Without spin–orbit coupling, the gap in r²SCAN+rVV10 of a compound of Pb, Bi or Po can be far wider than the real one, as it is in PbTe and Bi₂Te₃.", "With spin–orbit coupling a gap in r²SCAN+rVV10 is usually too narrow, so it needn't be nearer the real one than the gap without."], "caution": "Some of these results are doubtful; see the notes after them.", "values": {"host_band_gap_eV": 1.18, "stable_charges": [0, -1], "transition_levels": [{"charges": "0/-1", "above_valence_band_eV": 0.03, "below_conduction_band_eV": 1.15, "kind": "shallow acceptor"}]}, "structure": {"cell": {"a": 4.822, "b": 18.128, "c": 7.845}, "sites": [["Sr", "4a", 0, 0.0262, 0], ["Sr", "4a", 0, 0.1993, 0.3149], ["Mg", "4a", 0, 0.4051, 0.1557], ["Bi", "4a", 0, 0.173, 0.7501], ["Sb", "4a", 0, 0.4371, 0.7875]], "relaxed_in": "r²SCAN+rVV10", "starting_structure": "a calculated one from the Open Quantum Materials Database"}, "ground_state": {"method": "r²SCAN+rVV10", "program": "our DFT code", "energy_above_hull_meV_per_atom": 0, "magnetic_order": "none"}, "notes_on_the_results": {"notes": ["VASP then ran HSE06 on two of the defect's structures and on the perfect cell, with the atoms held. Those are the states that were stable in r²SCAN or might become so, and the hybrid hasn't tested any other charge. The valence-band top is the perfect cell's highest level, moved by r²SCAN's step from its k-point to the true top, and the gap of 1.2 eV is HSE06's by our DFT code. These values leave out spin–orbit coupling, which narrows the ground state's gap by 0.34 eV.", "As the Fermi level rises through the gap, the defect's charge goes from 0 to −1. (0/−1) is shallow: no deeper state of its hole was found, and a hydrogen-like model with a calculated band mass of 0.44 free-electron masses binds it by roughly 0.025 eV. No positive state was found to be stable in the gap.", "Counting from the valence-band top, the study from r²SCAN+rVV10's energies, in the same gap, has (0/−1) shallow, about 0.025 eV from the valence-band top by a hydrogen-like model.", "At a charge of −1, it has 2 Bi at 2.88 Å, 2 Sb at 2.96 to 3.10 Å and 2 Sr at 3.39 Å, where Mg had 2 Bi at 2.89 Å, 2 Sb at 2.95 to 3.04 Å and 2 Sr at 3.48 Å.", "In HSE06 some of the charge is in a band at a charge of 0, so that state is left out.", "These further numbers aren't settled. A state at a charge of 0 isn't counted, since some of the charge is in a band. If it is counted, then by HSE06's own states, at 0 and −1, (0/−1) lies 0.05 eV above the valence-band top. The energy of so spread a hole depends on the cell. At its one k-point, the perfect crystal's highest filled level lies 0.19 eV below the valence-band top, and the hole gains up to 0.08 eV by exchange with itself."], "on_the_method": {"known_error": "Only two deep acceptors' levels were checked, which were 0.06 and 0.13 eV deeper than measured."}}, "run_times": {"this_property": ["Our DFT code, r²SCAN single point, 2 runs (10 atoms): 14 s (36 k-points) and 28 s (144 k-points) on 4 vCPUs (AMD EPYC).", "Our DFT code, r²SCAN single point with band energies, 2 runs (10 atoms, 36 k-points): 17 s (bands at 17 k-points) and 34 s (bands at 62 k-points) on 4 vCPUs (AMD EPYC).", "Our DFT code, HSE06 single point with band energies (10 atoms, 48 k-points, bands at 1 k-point): 2.0 min on 16 vCPUs (AMD EPYC).", "Our DFT code, r²SCAN single point with band energies (10 atoms, 48 k-points, bands at 4 k-points): 8 s on 4 vCPUs (AMD EPYC).", "Our DFT code, r²SCAN DFPT Γ-point phonons, permittivity and Born charges with their ground state (10 atoms, 80 k-points, 270-point k-mesh for the density and further k-points of its own for the field's response): 1.7 min on 16 vCPUs (AMD EPYC).", "pydefect, finite-size charge corrections, 8 runs: 2 s each on 4 vCPUs, summing to 16 s.", "Its runs, timed or not, include those on the perfect crystal, and the semilocal search for the defect's structures."]}}